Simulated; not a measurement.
{"formula": "SrIrPdGa2", "space_group": "P4/nmm", "property": "orbital make-up of the electronic states", "method": {"name": "r²SCAN, with Löwdin's projections of the states", "program": "our DFT code", "known_error": "In our tests on 61 crystals, our DFT code and VASP agreed within 0.05 eV on a centre and 1 point on a share nine times in ten, but another choice of orbitals often changes a share by 10 to 60% of itself, and typically moves a centre by 0.1 eV, or by 0.3 for an early metal's d and 0.7 for a metal's p."}, "notes": ["Our DFT code projects the states on free atoms' orbitals, made orthogonal by Löwdin's method, and our own script averages over energy, so counts and shares are approximate.", "A shell's centre is the mean energy of the middle 80% of its filled states, over all its element's atoms, and its marks are the means around their 10% and 90% points. Its count includes its share of the bonds, so a formally empty shell has one too.", "Energies are from the Fermi level, and states are counted down to −12 eV, or −17 for Ga 4s and Ga 4p. A shell may have gaps between its marks, so its centre is a mean and needn't be a level. Weight in a distant band can pull a mark far out, and the centre too.", "Densities of states are of both spins, and are converged to about 5%, except beside narrow peaks and in dips. Those at the Fermi level are averaged over about 0.1 eV, so beside a steep edge they take in its tail.", "The rest of the states lies in shells that aren't named, such as most elements' outer s, or in no orbital, as between the atoms. Most metals' empty p shells aren't projected on, so their neighbours' counts and shares take in part of that weight.", "The empty d shell of Sr is projected on for the shares, and not for the counts.", "The d shell of Sr is wide enough to take in part of the neighbours' states, so its weight at the Fermi level can be too high.", "These states are calculated without spin–orbit coupling, which would split Ir 5d."], "values": {"filled_shells": {"Ir 5d": {"electrons_per_atom": 8.3, "centre_eV": -2.47, "lower_mark_eV": -4.3, "upper_mark_eV": -1.3}, "Pd 4d": {"electrons_per_atom": 9.4, "centre_eV": -3.39, "lower_mark_eV": -4.7, "upper_mark_eV": -2.3}, "Ga 4s": {"electrons_per_atom": 1.3, "centre_eV": -6.76, "lower_mark_eV": -8.6, "upper_mark_eV": -2.2}, "Ga 4p": {"electrons_per_atom": 2.2, "centre_eV": -3.12, "lower_mark_eV": -6.0, "upper_mark_eV": -0.5}}, "states_at_the_fermi_level_per_eV_per_atom": 0.49, "mean_states_per_eV_per_atom_in_ranges_from_the_fermi_level": {"−1.5 to 0 eV": 0.4, "−0.3 to 0 eV": 0.49, "0 to 0.3 eV": 0.48, "0 to 1.5 eV": 0.49}, "shares_at_the_fermi_level_percent": {"Ga 4p": 39, "Ir 5d": 20, "Sr 4d": 14, "Pd 4d": 12, "Ga 4s": 5, "the rest": 10}, "states_at_the_fermi_level_per_eV_per_atom_of_its_element": {"Sr 4d": 0.33, "Ir 5d": 0.49, "Pd 4d": 0.3, "Ga 4s": 0.063, "Ga 4p": 0.48}}, "structure": {"origin_choice": 2, "cell": {"a": 4.375, "c": 10.136}, "sites": [["Sr", "2c", 0.25, 0.25, 0.2505], ["Ir", "2c", 0.25, 0.25, 0.6275], ["Pd", "2a", 0.75, 0.25, 0], ["Ga", "2b", 0.75, 0.25, 0.5], ["Ga", "2c", 0.25, 0.25, 0.8726]], "relaxed_in": "r²SCAN", "starting_structure": "a calculated one from the Open Quantum Materials Database"}, "ground_state": {"method": "r²SCAN", "program": "our DFT code", "energy_above_hull_meV_per_atom": 19, "magnetic_order": "none"}, "notes_on_the_results": {"notes": ["Within 1.5 eV of the Fermi level the density of states, per eV and atom and averaged over about 0.1 eV, is highest (0.67) at −1.40 eV. Within 1.5 eV of the Fermi level it is lowest (0.24) at −0.80 eV."]}, "run_times": {"this_property": ["Our DFT code, r²SCAN single point with density of states, 2 runs (10 atoms, 256 k-points, 1,575-point k-mesh for the density of states): 18 to 19 s each on 16 vCPUs (AMD EPYC).", "Of these, the runs added for the analysis of the shells (methods run: r²SCAN) used 4.8 vCPU-minutes.", "Of these, the runs added for the analysis of the Fermi level (methods run: r²SCAN) used 5.1 vCPU-minutes.", "A calculation may also rest on runs that weren't added for it."]}}